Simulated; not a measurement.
{"formula": "EuRuOsP2", "space_group": "I-4m2", "property": "band gap", "method": {"name": "HSE06, without phonons or spin–orbit coupling", "program": "dft", "known_error": "In our tests HSE06 closed several narrow gaps, of up to 0.3 eV, and an optical one of 0.75 eV. A zero can also be false where the real crystal has a lower symmetry."}, "notes": ["The run keeps the crystal's symmetry, so it could miss a gap that needs orbitals or charges to order.", "The remaining notes are on the crystal's structure and ground state.", "r²SCAN puts Eu's filled 4f levels too high, which narrows the gap of a compound of divalent Eu or closes it, and its volume can be 5% too small.", "r²SCAN can choose the wrong magnetic order in a metal."], "values": {"band_gap_eV": 0.0}, "structure": {"cell": {"a": 4.039, "c": 10.763}, "sites": [["Eu", "2a", 0, 0, 0], ["Ru", "2c", 0, 0.5, 0.25], ["Os", "2d", 0, 0.5, 0.75], ["P", "4e", 0, 0, 0.3558]], "relaxed_in": "r²SCAN", "starting_structure": "a calculated one from the Open Quantum Materials Database"}, "ground_state": {"method": "r²SCAN", "program": "dft", "energy_above_hull_meV_per_atom": 0, "band_gap_eV": 0.0, "band_gap_with_spin_orbit_eV": 0.0, "magnetic_order": "ferromagnetic"}, "notes_on_the_results": {"notes": ["Neither spin has a gap at the Fermi level in HSE06."]}, "run_times": {"this_property": ["HSE06 single point with band energies, 2 runs (5 atoms, 243 k-points, bands at 6 k-points, spin-polarised): 33 to 46 s each on 16 vCPUs (Intel Xeon).", "PBEsol+U single point, 2 runs (5 atoms, 32 k-points, spin-polarised): 9 to 10 s each on 4 vCPUs (Intel Xeon).", "PBEsol+U search for the lowest filling of the orbitals (5 atoms, 32 k-points, spin-polarised, light settings): 8 s on 4 vCPUs (Intel Xeon).", "Together these used 23 vCPU-minutes."]}}